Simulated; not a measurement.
{"material": "monolayer SnSe on Al(111)", "family": "contacts to monolayer semiconductors", "design": {"channel": "SnSe", "contact": "Al", "face": null}, "system": "monolayer SnSe on Al(111)", "channel": "SnSe", "contact": "Al", "contact_structure": "fcc", "contact_face": "(111)", "method": "One unstrained sheet on a slab of the contact, relaxed in r²SCAN+rVV10 by our DFT code, with 0.1 eV of Gaussian smearing, from a structure that the learned potential PET-MAD had chosen and relaxed. The free sheet's HSE06 band edges, with spin–orbit shifts from r²SCAN in VASP, are placed by the electrostatic potential at the sheet's innermost atoms. The values are the cells' weighted mean.", "check_against_measurements": {"summary": "Against published spectra of 18 monolayers on clean conductors (such as those of Bruix et al.), hole barriers were 0.20 eV off (root mean square, and 0.64 at worst), and the change from one channel to another 0.13 eV off, while three monolayer transistors' electron barriers (Xing et al. and Liu et al.) were 0.16 to 0.63 eV under the calculated ones. The change from one contact to another is much less sure: in those spectra it was 0.23 eV off, no better than predicting no change (0.20), and in devices, mostly of thicker flakes that were calculated as one sheet, it was 0.34 eV off against 0.42, a gain that rests on one laboratory's series, with only 5 of 14 large calculated changes measured at half their size or more. One more measured contact gave no result, as its relaxation didn't settle. A later comparison, with one spectrum each of MoSSe, WSSe, PtTe₂, phosphorene, arsenene and PbI₂ (such as that of Sakano et al.), was worse: their hole barriers were 0.38 eV off (0.73 for phosphorene), and a change of channel 0.41 eV, against 0.73 for predicting none. Beyond those, only the dichalcogenides of Mo and W, PtSe₂, InSe and GaSe were compared. The other properties, the metallic compounds and most of the other contacts weren't.", "properties": {"electron barrier": {"bar": "missed, with an error of 0.23 eV in a change of contact in spectra, against 0.20 for predicting no change, though it met the bar in devices and, over all the spectra, for a change of channel", "least_change_taken_as_resolved": "0.45 eV"}, "hole barrier": {"bar": "missed, with an error of 0.23 eV in a change of contact in spectra, against 0.20 for predicting no change, though it met the bar in devices and, over all the spectra, for a change of channel", "least_change_taken_as_resolved": "0.45 eV"}}, "failed": {"a barrier's change between two contacts, against spectra": "an error in a change of 0.23 eV, against a bar of 0.40 and 0.20 for predicting no change, though it beat that against devices"}}, "limits": "This is an ideal, clean and static contact to an undoped sheet, unlike a metal that is evaporated straight onto one. The free sheet's edges are moved rigidly, which leaves out the contact's screening of the gap and the mixing of their states. Barriers read from transistors can be far lower. Only pure Fe, Co and Ni have spin, and no charge density wave is looked for, though a contact's free top layer can relax into one. The sheet can shift one thin slab's work function by up to about 0.3 eV.", "caution": "Some of these results are doubtful; see the notes after them.", "definitions": "The electron barrier is the sheet's conduction edge less the Fermi level, and the hole barrier the Fermi level less its valence edge. The spacing is between the two facing planes of atoms. The work of separation parts the two without letting either relax.", "free_sheet": {"structure": "puckered", "lattice_A": [4.163, 4.5], "ionisation_energy_eV": 4.752, "electron_affinity_eV": 3.206}, "values": {"electron_barrier_eV": 0.618, "hole_barrier_eV": 0.927, "work_function_of_slab_underside_eV": 4.12, "vacuum_level_change_on_adding_sheet_eV": -0.072, "rigid_work_of_separation_J_per_m2": 0.608, "spacing_between_outer_planes_A": 2.951}, "cells": [{"contact_thickness": "4 planes", "contact_strains": [0.0236, -0.0037], "area_A2": 112.41, "weight": 0.5, "values": {"electron_barrier_eV": 0.6, "hole_barrier_eV": 0.945, "work_function_of_slab_underside_eV": 4.065, "vacuum_level_change_on_adding_sheet_eV": -0.041, "rigid_work_of_separation_J_per_m2": 0.621, "spacing_between_outer_planes_A": 2.939}, "largest_force_eV_per_A": 0.026, "structure_from_learned_potential": {"cell_A": [[4.163, 9.0, 0.0], [-8.326, 9.0, 0.0], [0.0, 0.0, 26.816]], "symbols": ["Sn", "Sn", "Se", "Se", "Sn", "Sn", "Se", "Se", "Sn", "Sn", "Se", "Se", "Sn", "Sn", "Se", "Se", "Sn", "Sn", "Se", "Se", "Sn", "Sn", "Se", "Se", "Al", "Al", "Al", "Al", "Al", "Al", "Al", "Al", "Al", "Al", "Al", "Al", "Al", "Al", "Al", "Al", "Al", "Al", "Al", "Al", "Al", "Al", "Al", "Al", "Al", "Al", "Al", "Al", "Al", "Al", "Al", "Al", "Al", "Al", "Al", "Al", "Al", "Al", "Al", "Al", "Al", "Al", "Al", "Al", "Al", "Al", "Al", "Al", "Al", "Al", "Al", "Al", "Al", "Al", "Al", "Al", "Al", "Al", "Al", "Al", "Al", "Al", "Al", "Al"], "positions_A": [[-6.841, 15.932, 16.833], [-4.768, 18.139, 19.672], [-6.877, 16.255, 19.527], [-4.75, 18.441, 16.879], [-6.927, 20.342, 16.574], [-4.851, 22.613, 19.638], [-6.903, 20.746, 19.369], [-4.815, 23.099, 16.848], [-6.98, 24.997, 16.803], [-4.83, 27.126, 19.71], [-6.921, 25.248, 19.54], [-4.84, 27.356, 16.941], [-2.769, 11.351, 16.704], [-0.676, 13.579, 19.647], [-2.734, 11.722, 19.481], [-0.72, 13.976, 16.869], [-2.754, 15.955, 16.754], [-0.672, 18.128, 19.816], [-2.732, 16.24, 19.538], [-0.658, 18.44, 17.086], [-2.696, 20.473, 16.695], [-0.663, 22.604, 19.789], [-2.773, 20.761, 19.482], [-0.677, 22.96, 17.066], [-0.033, 0.021, 14.045], [2.077, 4.516, 13.847], [-0.275, 2.812, 13.831], [1.802, 7.319, 13.919], [-0.535, 5.606, 14.048], [-2.855, 3.96, 13.856], [1.541, 10.103, 13.808], [-0.796, 8.458, 13.967], [-3.136, 6.784, 13.873], [-1.052, 11.268, 13.834], [-3.397, 9.582, 13.848], [-5.75, 7.89, 13.893], [-1.287, 14.059, 14.038], [-3.661, 12.401, 13.901], [-5.984, 10.686, 13.867], [-3.911, 15.203, 13.872], [-3.209, 16.688, 11.588], [-5.291, 12.188, 11.588], [0.694, 1.5, 11.588], [2.775, 6.0, 11.588], [0.434, 4.313, 11.588], [-1.908, 2.625, 11.588], [2.515, 8.813, 11.588], [0.174, 7.125, 11.588], [-2.168, 5.438, 11.588], [-0.087, 9.938, 11.588], [-2.428, 8.25, 11.588], [-4.77, 6.563, 11.588], [-0.347, 12.751, 11.588], [-2.689, 11.063, 11.588], [-5.03, 9.376, 11.588], [-2.949, 13.876, 11.588], [-2.255, 15.376, 9.309], [-4.337, 10.876, 9.309], [-6.678, 9.188, 9.309], [-4.597, 13.688, 9.309], [1.388, 3.0, 9.309], [-0.954, 1.313, 9.309], [3.469, 7.5, 9.309], [1.128, 5.813, 9.309], [-1.214, 4.125, 9.309], [0.867, 8.626, 9.309], [-1.474, 6.938, 9.309], [-3.816, 5.25, 9.309], [0.607, 11.438, 9.309], [-1.735, 9.75, 9.309], [-4.076, 8.063, 9.309], [-1.995, 12.563, 9.309], [-1.301, 14.063, 7.0], [-3.383, 9.563, 7.0], [-5.724, 7.875, 7.0], [-3.643, 12.376, 7.0], [-5.984, 10.688, 7.0], [0.0, 0.0, 7.0], [-3.903, 15.188, 7.0], [2.082, 4.5, 7.0], [-0.26, 2.813, 7.0], [1.821, 7.313, 7.0], [-0.52, 5.625, 7.0], [-2.862, 3.938, 7.0], [1.561, 10.126, 7.0], [-0.781, 8.438, 7.0], [-3.122, 6.75, 7.0], [-1.041, 11.251, 7.0]]}, "structure_after_dft": {"cell_A": [[4.163, 9.0, 0.0], [-8.326, 9.0, 0.0], [0.0, 0.0, 26.816]], "symbols": ["Sn", "Sn", "Se", "Se", "Sn", "Sn", "Se", "Se", "Sn", "Sn", "Se", "Se", "Sn", "Sn", "Se", "Se", "Sn", "Sn", "Se", "Se", "Sn", "Sn", "Se", "Se", "Al", "Al", "Al", "Al", "Al", "Al", "Al", "Al", "Al", "Al", "Al", "Al", "Al", "Al", "Al", "Al", "Al", "Al", "Al", "Al", "Al", "Al", "Al", "Al", "Al", "Al", "Al", "Al", "Al", "Al", "Al", "Al", "Al", "Al", "Al", "Al", "Al", "Al", "Al", "Al", "Al", "Al", "Al", "Al", "Al", "Al", "Al", "Al", "Al", "Al", "Al", "Al", "Al", "Al", "Al", "Al", "Al", "Al", "Al", "Al", "Al", "Al", "Al", "Al"], "positions_A": [[-6.848, 15.898, 16.842], [-4.779, 18.121, 19.782], [-6.886, 16.276, 19.544], [-4.764, 18.448, 17.04], [-6.877, 20.312, 16.699], [-4.826, 22.619, 19.712], [-6.892, 20.775, 19.44], [-4.794, 23.068, 16.954], [-6.955, 24.885, 16.821], [-4.819, 27.118, 19.772], [-6.895, 25.242, 19.547], [-4.823, 27.44, 17.045], [-2.751, 11.341, 16.782], [-0.67, 13.6, 19.724], [-2.736, 11.759, 19.516], [-0.704, 13.97, 16.98], [-2.765, 15.889, 16.782], [-0.652, 18.084, 19.862], [-2.73, 16.248, 19.553], [-0.624, 18.445, 17.156], [-2.679, 20.352, 16.808], [-0.662, 22.603, 19.834], [-2.757, 20.759, 19.544], [-0.685, 22.975, 17.129], [-0.019, 0.021, 13.903], [2.081, 4.522, 13.809], [-0.283, 2.824, 13.802], [1.795, 7.318, 13.895], [-0.525, 5.627, 13.908], [-2.86, 3.96, 13.819], [1.539, 10.121, 13.802], [-0.789, 8.452, 13.856], [-3.124, 6.786, 13.862], [-1.045, 11.274, 13.801], [-3.395, 9.584, 13.812], [-5.733, 7.891, 13.855], [-1.299, 14.071, 13.914], [-3.639, 12.386, 13.872], [-5.998, 10.713, 13.85], [-3.902, 15.206, 13.846], [-3.209, 16.688, 11.545], [-5.291, 12.188, 11.545], [0.694, 1.5, 11.545], [2.775, 6.0, 11.545], [0.434, 4.313, 11.545], [-1.908, 2.625, 11.545], [2.515, 8.813, 11.545], [0.174, 7.125, 11.545], [-2.168, 5.438, 11.545], [-0.087, 9.938, 11.545], [-2.428, 8.25, 11.545], [-4.77, 6.563, 11.545], [-0.347, 12.751, 11.545], [-2.689, 11.063, 11.545], [-5.03, 9.376, 11.545], [-2.949, 13.876, 11.545], [-2.255, 15.376, 9.3], [-4.337, 10.876, 9.3], [-6.678, 9.188, 9.3], [-4.597, 13.688, 9.3], [1.388, 3.0, 9.3], [-0.954, 1.313, 9.3], [3.469, 7.5, 9.3], [1.128, 5.813, 9.3], [-1.214, 4.125, 9.3], [0.867, 8.626, 9.3], [-1.474, 6.938, 9.3], [-3.816, 5.25, 9.3], [0.607, 11.438, 9.3], [-1.735, 9.75, 9.3], [-4.076, 8.063, 9.3], [-1.995, 12.563, 9.3], [-1.301, 14.063, 7.001], [-3.383, 9.563, 7.001], [-5.724, 7.875, 7.001], [-3.643, 12.376, 7.001], [-5.984, 10.688, 7.001], [0.0, 0.0, 7.001], [-3.903, 15.188, 7.001], [2.082, 4.5, 7.001], [-0.26, 2.813, 7.001], [1.821, 7.313, 7.001], [-0.52, 5.625, 7.001], [-2.862, 3.938, 7.001], [1.561, 10.126, 7.001], [-0.781, 8.438, 7.001], [-3.122, 6.75, 7.001], [-1.041, 11.251, 7.001]]}}, {"contact_thickness": "5 planes", "contact_strains": [0.0236, -0.0037], "area_A2": 112.41, "weight": 0.5, "values": {"electron_barrier_eV": 0.637, "hole_barrier_eV": 0.908, "work_function_of_slab_underside_eV": 4.175, "vacuum_level_change_on_adding_sheet_eV": -0.104, "rigid_work_of_separation_J_per_m2": 0.595, "spacing_between_outer_planes_A": 2.964}, "largest_force_eV_per_A": 0.016, "structure_from_learned_potential": {"cell_A": [[4.163, 9.0, 0.0], [-8.326, 9.0, 0.0], [0.0, 0.0, 29.115]], "symbols": ["Sn", "Sn", "Se", "Se", "Sn", "Sn", "Se", "Se", "Sn", "Sn", "Se", "Se", "Sn", "Sn", "Se", "Se", "Sn", "Sn", "Se", "Se", "Sn", "Sn", "Se", "Se", "Al", "Al", "Al", "Al", "Al", "Al", "Al", "Al", "Al", "Al", "Al", "Al", "Al", "Al", "Al", "Al", "Al", "Al", "Al", "Al", "Al", "Al", "Al", "Al", "Al", "Al", "Al", "Al", "Al", "Al", "Al", "Al", "Al", "Al", "Al", "Al", "Al", "Al", "Al", "Al", "Al", "Al", "Al", "Al", "Al", "Al", "Al", "Al", "Al", "Al", "Al", "Al", "Al", "Al", "Al", "Al", "Al", "Al", "Al", "Al", "Al", "Al", "Al", "Al", "Al", "Al", "Al", "Al", "Al", "Al", "Al", "Al", "Al", "Al", "Al", "Al", "Al", "Al", "Al", "Al"], "positions_A": [[-6.84, 15.938, 19.128], [-4.77, 18.141, 21.968], [-6.88, 16.261, 21.821], [-4.752, 18.442, 19.176], [-6.931, 20.344, 18.87], [-4.852, 22.614, 21.931], [-6.903, 20.75, 21.665], [-4.816, 23.105, 19.138], [-6.983, 24.997, 19.098], [-4.832, 27.131, 22.008], [-6.92, 25.252, 21.835], [-4.842, 27.364, 19.242], [-2.77, 11.355, 19.003], [-0.678, 13.584, 21.944], [-2.737, 11.73, 21.779], [-0.72, 13.977, 19.167], [-2.755, 15.955, 19.051], [-0.673, 18.129, 22.115], [-2.732, 16.243, 21.834], [-0.656, 18.444, 19.386], [-2.696, 20.47, 18.992], [-0.664, 22.609, 22.086], [-2.773, 20.766, 21.777], [-0.677, 22.965, 19.364], [-0.035, 0.021, 16.336], [2.077, 4.517, 16.14], [-0.276, 2.811, 16.122], [1.799, 7.318, 16.21], [-0.536, 5.604, 16.345], [-2.856, 3.958, 16.15], [1.538, 10.102, 16.101], [-0.798, 8.454, 16.25], [-3.137, 6.783, 16.166], [-1.053, 11.267, 16.126], [-3.399, 9.582, 16.141], [-5.751, 7.89, 16.186], [-1.289, 14.058, 16.326], [-3.663, 12.4, 16.195], [-5.986, 10.686, 16.16], [-3.911, 15.205, 16.165], [-3.209, 16.688, 13.883], [-5.291, 12.188, 13.883], [0.694, 1.5, 13.883], [2.775, 6.0, 13.883], [0.434, 4.313, 13.883], [-1.908, 2.625, 13.883], [2.515, 8.813, 13.883], [0.174, 7.125, 13.883], [-2.168, 5.438, 13.883], [-0.087, 9.938, 13.883], [-2.428, 8.25, 13.883], [-4.77, 6.563, 13.883], [-0.347, 12.751, 13.883], [-2.689, 11.063, 13.883], [-5.03, 9.376, 13.883], [-2.949, 13.876, 13.883], [-2.255, 15.376, 11.598], [-4.337, 10.876, 11.598], [-6.678, 9.188, 11.598], [-4.597, 13.688, 11.598], [1.388, 3.0, 11.598], [-0.954, 1.313, 11.598], [3.469, 7.5, 11.598], [1.128, 5.813, 11.598], [-1.214, 4.125, 11.598], [0.867, 8.626, 11.598], [-1.474, 6.938, 11.598], [-3.816, 5.25, 11.598], [0.607, 11.438, 11.598], [-1.735, 9.75, 11.598], [-4.076, 8.063, 11.598], [-1.995, 12.563, 11.598], [-1.301, 14.063, 9.311], [-3.383, 9.563, 9.311], [-5.724, 7.875, 9.311], [-3.643, 12.376, 9.311], [-5.984, 10.688, 9.311], [0.0, 0.0, 9.311], [-3.903, 15.188, 9.311], [2.082, 4.5, 9.311], [-0.26, 2.813, 9.311], [1.821, 7.313, 9.311], [-0.52, 5.625, 9.311], [-2.862, 3.938, 9.311], [1.561, 10.126, 9.311], [-0.781, 8.438, 9.311], [-3.122, 6.75, 9.311], [-1.041, 11.251, 9.311], [-0.347, 12.751, 7.0], [-2.428, 8.25, 7.0], [-4.77, 6.563, 7.0], [-2.689, 11.063, 7.0], [-5.03, 9.376, 7.0], [-3.209, 16.688, 7.0], [-2.949, 13.876, 7.0], [-5.291, 12.188, 7.0], [0.694, 1.5, 7.0], [2.775, 6.0, 7.0], [0.434, 4.313, 7.0], [-1.908, 2.625, 7.0], [2.515, 8.813, 7.0], [0.174, 7.125, 7.0], [-2.168, 5.438, 7.0], [-0.087, 9.938, 7.0]]}, "structure_after_dft": {"cell_A": [[4.163, 9.0, 0.0], [-8.326, 9.0, 0.0], [0.0, 0.0, 29.115]], "symbols": ["Sn", "Sn", "Se", "Se", "Sn", "Sn", "Se", "Se", "Sn", "Sn", "Se", "Se", "Sn", "Sn", "Se", "Se", "Sn", "Sn", "Se", "Se", "Sn", "Sn", "Se", "Se", "Al", "Al", "Al", "Al", "Al", "Al", "Al", "Al", "Al", "Al", "Al", "Al", "Al", "Al", "Al", "Al", "Al", "Al", "Al", "Al", "Al", "Al", "Al", "Al", "Al", "Al", "Al", "Al", "Al", "Al", "Al", "Al", "Al", "Al", "Al", "Al", "Al", "Al", "Al", "Al", "Al", "Al", "Al", "Al", "Al", "Al", "Al", "Al", "Al", "Al", "Al", "Al", "Al", "Al", "Al", "Al", "Al", "Al", "Al", "Al", "Al", "Al", "Al", "Al", "Al", "Al", "Al", "Al", "Al", "Al", "Al", "Al", "Al", "Al", "Al", "Al", "Al", "Al", "Al", "Al"], "positions_A": [[-6.851, 15.908, 19.176], [-4.79, 18.131, 22.1], [-6.891, 16.275, 21.88], [-4.784, 18.449, 19.361], [-6.888, 20.345, 19.063], [-4.826, 22.632, 22.043], [-6.897, 20.78, 21.802], [-4.796, 23.06, 19.288], [-6.959, 24.887, 19.155], [-4.82, 27.126, 22.086], [-6.899, 25.248, 21.876], [-4.819, 27.441, 19.357], [-2.75, 11.363, 19.117], [-0.677, 13.606, 22.055], [-2.739, 11.756, 21.861], [-0.709, 13.965, 19.309], [-2.766, 15.906, 19.148], [-0.649, 18.106, 22.158], [-2.734, 16.256, 21.904], [-0.628, 18.446, 19.448], [-2.705, 20.365, 19.136], [-0.665, 22.607, 22.146], [-2.761, 20.761, 21.874], [-0.68, 22.973, 19.439], [-0.02, 0.012, 16.221], [2.085, 4.516, 16.128], [-0.277, 2.817, 16.131], [1.798, 7.312, 16.203], [-0.526, 5.614, 16.232], [-2.863, 3.945, 16.14], [1.544, 10.122, 16.109], [-0.786, 8.456, 16.188], [-3.123, 6.778, 16.174], [-1.047, 11.263, 16.126], [-3.397, 9.576, 16.126], [-5.735, 7.887, 16.169], [-1.287, 14.066, 16.24], [-3.643, 12.381, 16.192], [-5.994, 10.699, 16.157], [-3.908, 15.201, 16.158], [-3.209, 16.688, 13.845], [-5.291, 12.188, 13.845], [0.694, 1.5, 13.845], [2.775, 6.0, 13.845], [0.434, 4.313, 13.845], [-1.908, 2.625, 13.845], [2.515, 8.813, 13.845], [0.174, 7.125, 13.845], [-2.168, 5.438, 13.845], [-0.087, 9.938, 13.845], [-2.428, 8.25, 13.845], [-4.77, 6.563, 13.845], [-0.347, 12.751, 13.845], [-2.689, 11.063, 13.845], [-5.03, 9.376, 13.845], [-2.949, 13.876, 13.845], [-2.255, 15.376, 11.566], [-4.337, 10.876, 11.566], [-6.678, 9.188, 11.566], [-4.597, 13.688, 11.566], [1.388, 3.0, 11.566], [-0.954, 1.313, 11.566], [3.469, 7.5, 11.566], [1.128, 5.813, 11.566], [-1.214, 4.125, 11.566], [0.867, 8.626, 11.566], [-1.474, 6.938, 11.566], [-3.816, 5.25, 11.566], [0.607, 11.438, 11.566], [-1.735, 9.75, 11.566], [-4.076, 8.063, 11.566], [-1.995, 12.563, 11.566], [-1.301, 14.063, 9.287], [-3.383, 9.563, 9.287], [-5.724, 7.875, 9.287], [-3.643, 12.376, 9.287], [-5.984, 10.688, 9.287], [0.0, 0.0, 9.287], [-3.903, 15.188, 9.287], [2.082, 4.5, 9.287], [-0.26, 2.813, 9.287], [1.821, 7.313, 9.287], [-0.52, 5.625, 9.287], [-2.862, 3.938, 9.287], [1.561, 10.126, 9.287], [-0.781, 8.438, 9.287], [-3.122, 6.75, 9.287], [-1.041, 11.251, 9.287], [-0.347, 12.751, 6.968], [-2.428, 8.25, 6.968], [-4.77, 6.563, 6.968], [-2.689, 11.063, 6.968], [-5.03, 9.376, 6.968], [-3.209, 16.688, 6.968], [-2.949, 13.876, 6.968], [-5.291, 12.188, 6.968], [0.694, 1.5, 6.968], [2.775, 6.0, 6.968], [0.434, 4.313, 6.968], [-1.908, 2.625, 6.968], [2.515, 8.813, 6.968], [0.174, 7.125, 6.968], [-2.168, 5.438, 6.968], [-0.087, 9.938, 6.968]]}}], "notes_on_the_results": {"known_limit": "For monolayer SnSe on Al(111), the barriers depend on where in the sheet its HSE06 edges are lined up. If r²SCAN+rVV10's potential is read at the face that is away from the contact, in place of the innermost atoms, the electron barrier is about 0.10 eV higher, and the hole barrier as much lower, which is 7% of the sheet's gap. Which reading is the better is untested here, so that is an uncertainty, and not a correction. Both come from the same runs of our DFT code, and differ because the contact doesn't shift the potential evenly through the sheet."}, "run_times": ["starting structure from the learned potential PET-MAD, 2 runs (88 to 104 atoms): 70 to 76 s each on 16 vCPUs (Intel Xeon).", "r²SCAN+rVV10 relaxation in our DFT code (88 atoms): 295 s on 16 vCPUs (AMD EPYC).", "r²SCAN+rVV10 single point in our DFT code, 2 runs (88 to 104 atoms): 75 to 94 s each on 60 vCPUs (Intel Xeon).", "r²SCAN+rVV10 single points on the whole and its two parts in our DFT code (88 atoms): 106 s on 16 vCPUs (AMD EPYC).", "r²SCAN+rVV10 relaxation in our DFT code (104 atoms): 190 s on 60 vCPUs (Intel Xeon).", "r²SCAN+rVV10 single points on the whole and its two parts in our DFT code (104 atoms): 126 s on 60 vCPUs (Intel Xeon)."]}